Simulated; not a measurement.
{"formula": "MgVPd14", "space_group": "P4/mmm", "property": "Bader charges", "method": {"name": "r²SCAN, with Bader's analysis of the density", "program": "our DFT code", "known_error": "In our tests on over 100 crystals, our DFT code's and VASP's mean charges of an element differed by 0.01 e in the median, and by about 0.3 e at most, in perchlorates, where our DFT code's match a calculation with all the electrons."}, "notes": ["Sites are numbered by element in the order of the structure's list, and are given only where an element's atoms differ by 0.05 e or more.", "A Bader charge is not an oxidation state: in a salt it's usually smaller, and in an alloy it also counts how the atoms share the space.", "Our own script averages the atoms' charges, and gives any maximum of the density on a bond between two like atoms of a non-metal or metalloid to those atoms.", "Electrons between the atoms, as in an electride, count as an atom's unless the density has a maximum there.", "The remaining notes are on the crystal's structure and ground state.", "r²SCAN can give a metal moments that are too large, or that the real one lacks, and can choose the wrong order."], "structure": {"cell": {"a": 5.51, "c": 7.828}, "sites": [["Mg", "1a", 0, 0, 0], ["V", "1c", 0.5, 0.5, 0], ["Pd", "1b", 0, 0, 0.5], ["Pd", "1d", 0.5, 0.5, 0.5], ["Pd", "2e", 0, 0.5, 0.5], ["Pd", "2f", 0, 0.5, 0], ["Pd", "8r", 0.2528, 0.2528, 0.2446]], "relaxed_in": "r²SCAN", "starting_structure": "a calculated one from the Alexandria database"}, "values": {"mean_charges_e": {"Mg": 1.62, "V": 1.31, "Pd": -0.21}, "charges_of_unlike_sites_e": {"Pd1": -0.05, "Pd2": 0.0, "Pd3": -0.04, "Pd4": -0.41, "Pd5": -0.25}, "mean_basin_volumes_Å3": {"Mg": 5.2, "V": 10.0, "Pd": 15.9}}, "ground_state": {"method": "r²SCAN", "program": "our DFT code", "energy_above_hull_meV_per_atom": 20, "magnetic_order": "ferromagnetic"}, "run_times": {"this_property": ["Our DFT code, r²SCAN single point with Bader charges (16 atoms, 864 k-points, spin-polarised): 3.1 min on 16 vCPUs (Intel Xeon)."]}}